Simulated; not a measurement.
{"formula": "KBiSnI6", "space_group": "P312", "property": "effective masses", "method": {"name": "r²SCAN+rVV10 without spin–orbit coupling or phonons, as the bare bands' conductivity masses, averaged over each edge's carriers at 300 K", "program": "The DFT code and BoltzTraP2 26.3.1", "known_error": "Without spin–orbit coupling, masses in compounds of Tl, Pb, Bi, Po or At can be far off, and in our tests on two lead chalcogenides were about four times the measured ones or more."}, "notes": ["A carrier's mass is the harmonic mean over directions.", "The distance to the next band is the least at one k-point, among the states within 0.1 eV of the edge.", "Spin–orbit coupling on its heavy atoms can change the masses markedly.", "The remaining notes are on the crystal's structure and ground state.", "Without spin–orbit coupling, the gap in r²SCAN+rVV10 of a compound of Pb, Bi or Po can be far wider than the real one, as it is in PbTe and Bi₂Te₃.", "With spin–orbit coupling a gap in r²SCAN+rVV10 is usually too narrow, so it needn't be nearer the real one than the gap without."], "values": {"electron_mass_mₑ": 1.0, "electron_masses_by_direction_mₑ": {"in the ab plane": 0.97, "along c": 1.1}, "electron_density_of_states_mass_mₑ": 1.1, "effective_density_of_conduction_states_at_300_K_per_cm3": 3e+19, "conduction_bottom_at": "A", "distance_to_the_next_conduction_band_eV": 0.1, "hole_mass_mₑ": 2.5, "hole_masses_by_direction_mₑ": {"in the ab plane": 3.9, "along c": 1.4}, "hole_density_of_states_mass_mₑ": 4.5, "effective_density_of_valence_states_at_300_K_per_cm3": 2.4e+20, "valence_top_at": "A", "distance_to_the_next_valence_band_eV": 0.71}, "structure": {"cell": {"a": 7.944, "c": 7.432}, "sites": [["K", "1a", 0, 0, 0], ["Bi", "1d", "1/3", "2/3", 0.5], ["Sn", "1f", "2/3", "1/3", 0.5], ["I", "6l", 0.0076, 0.368, 0.2535]], "relaxed_in": "r²SCAN+rVV10", "starting_structure": "a calculated one from the Alexandria database"}, "ground_state": {"method": "r²SCAN+rVV10", "program": "dft", "energy_above_hull_meV_per_atom": 32, "magnetic_order": "none"}, "run_times": {"this_property": ["r²SCAN+rVV10 single point with band energies, 2 runs (9 atoms, 3×3×3 k-mesh): 28 s (bands at 24 k-points) and 52 s (bands at 21 k-points) on 4 vCPUs (Intel Xeon).", "r²SCAN+rVV10 single point with band energies, 4 runs (9 atoms, 3×3×3 k-mesh): from 34 s (bands at 142 k-points) to 51 s (bands at 320 k-points) on 16 vCPUs (Intel Xeon), summing to 2.8 min.", "BoltzTraP2, band interpolation and Boltzmann transport (9 atoms, 4 bands, 412 irreducible k-points): 10 s on 4 vCPUs (Intel Xeon).", "Together these used 51 vCPU-minutes."]}}